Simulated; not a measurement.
{"material": "AlN with Ca on 16.7% of the cation sites and Ti on 16.7% of the cation sites, stress-free", "series": ["AlN with 8 X on cation sites and 8 Ti on cation sites, in a cell of 48 formula units, stress-free: the element X changes", "AlN with n Ca on cation sites and n Ti on cation sites, in a cell of 48 formula units, stress-free: the number n changes", "AlN with 8 Ca on cation sites and 8 X on cation sites, in a cell of 48 formula units, stress-free: the element X changes"], "method": "Plane-wave PAW DFT in our DFT code, with static nuclei, in a neutral periodic cell of 48 formula units, Al32Ca8Ti8N48. Structures were searched with the learned potential PET-MAD, which also proposed the steps, and relaxed on r²SCAN+rVV10's forces at the k-point (¼, ¼, ¼). Values in r²SCAN, PBEsol and LDA are each relaxed again in that functional, on its own lattice, and HSE06's are single points on the r²SCAN+rVV10 structures. Energies, gaps and charges are taken on four k-points that include Γ, after a search for lower electronic states, which also tries spin in the main method, and in the others if the gap is narrow. A gap is between the last filled and the first empty level there, a defect's included. The smooth cutoff is centred at 570 eV, or 510 eV in HSE06. The cell's size and c/a are free, and it keeps its hexagonal shape. The cations are in one fixed quasi-random arrangement. Coordinations are Hoppe's effective ones, with their weighted bond lengths. The dopants' and vacancies' sites aren't searched again in the reversed state, so it can differ in energy. Uniform reversal is a climbing elastic band on which the columns of atoms along c are held in step. The atoms are otherwise free. A barrier is its top over the starting state. That top wasn't tested for a second unstable direction, so a lower way may lie beside it. The polarisation is half the charge that a reversal moves along c, by Berry phases. Those phases, and the images' and the reversed state's energies, are at (¼, ¼, ¼). The steepest slope is the field along c at which the band's own path would run downhill throughout. Nothing is relaxed in a field, so it only estimates the intrinsic coercive field. Real films switch by nuclei and moving walls, at lower fields. The free path holds no atoms, and its barrier depends on the cell's size. It was searched with PET-MAD, on which its way between the saddles rests. The other methods have only the saddle that is highest in the main one.", "known_errors": ["The checks against measurements give mean differences, for r²SCAN+rVV10 unless another method is named. Our marks were set beforehand. A value's is in brackets, and changes between compositions or stresses have to be within 50% of their size, with 80% going the right way.", "The polarisation, against the remanent one of AlScN, AlBN, AlYN, AlGdN, GaScN and ZnMgO films: 7% off on 15 values (mark 10%); the changes are 37% off; 6 of 6 go the right way. This met our marks.", "The steepest slope of a uniform reversal's energy against its polarisation, in stress-free cells, against alloy films' coercive fields: 4.0 times as large on 9 values (mark 50%). This missed our marks. In clamped AlScN it's 6 times. Films switch by nuclei and moving walls.", "That slope's relative changes, against those of coercive fields: the changes are 39% off; 12 of 14 go the right way. This met our marks.", "Barriers have no measured values. Other dopants weren't checked, nor the effects of vacancies.", "VASP's r²SCAN+rVV10 differs by 1% on 6 barriers (of 228 meV per formula unit on average).", "In undoped crystals, on 24 barriers (of 409 meV per formula unit on average), the differences from the RPA are 3% for r²SCAN+rVV10, 4% for r²SCAN, 8% for PBEsol, 4% for LDA and 2% for HSE06.", "The free path is searched twice, the second time harder, and the lower sound one is kept. ", "Our DFT code warns that the Berry phases' mesh is coarse, but 2×2×4 k-points changed 7 polarisations by 0.2% at most.", "Another quasi-random arrangement of the dopants changed 12 uniform barriers by 4% on average, and 19 meV per formula unit at most."], "starting_state": {"r²SCAN+rVV10": {"a_A": 3.25, "c_A": 5.098, "c_over_a": 1.569, "mean_u": 0.3878, "least_and_most_buckling_of_a_column_A": [0.17, 0.73], "volume_per_cation_site_A3": 23.31, "by_element": {"Al": {"coordination": 3.9, "bond_A": 1.903, "bader_charge_e": 2.49}, "Ca": {"coordination": 4.0, "bond_A": 2.273, "bader_charge_e": 1.43}, "Ti": {"coordination": 3.8, "bond_A": 1.924, "bader_charge_e": 2.02}, "N": {"coordination": 3.5, "bond_A": 1.918, "bader_charge_e": -2.23}}}, "gap_eV": {"r²SCAN+rVV10": 1.61, "HSE06": 2.48}}, "uniform_reversal": {"by the layered hexagonal structure": {"motion": "Each buckled layer flattens, and buckles the other way.", "barrier_meV_per_formula_unit": {"r²SCAN+rVV10": 169.9, "r²SCAN": 181.4, "PBEsol": 129.9, "LDA": 120.6, "HSE06": 174.6}, "polarisation_uC_per_cm2": {"r²SCAN+rVV10": 118.9, "r²SCAN": 118.9, "PBEsol": 117.7, "LDA": 119.0}, "steepest_slope_as_a_field_there_and_back_MV_per_cm": {"r²SCAN+rVV10": [22.8, 20.3], "r²SCAN": [24.3, 21.6], "PBEsol": [18.4, 16.2], "LDA": [17.8, 15.6]}, "reversed_state's_energy_meV_per_formula_unit": {"r²SCAN+rVV10": -5.3, "r²SCAN": -4.3, "PBEsol": -4.9, "LDA": -5.8}, "r²SCAN+rVV10": {"anions'_mean_travel_against_the_cations_A": 1.139, "effective_charge_of_an_anion_over_that_travel_e": -3.04, "images": {"charge_switched_uC_per_cm2": [0.0, 6.1, 15.3, 28.4, 47.2, 71.8, 99.3, 149.0, 182.3, 205.2, 220.7, 231.0, 237.7], "energy_meV_per_formula_unit": [0.0, 10.2, 39.1, 81.6, 127.8, 160.1, 169.4, 157.4, 124.1, 77.2, 33.3, 4.6, -5.3], "largest_force_left_eV_per_A": 0.06}}, "top": {"r²SCAN+rVV10": {"a_A": 3.423, "c_A": 4.342, "c_over_a": 1.269, "mean_u": 0.4837, "least_and_most_buckling_of_a_column_A": [0.02, 0.1], "volume_per_cation_site_A3": 22.03, "by_element": {"Al": {"coordination": 4.3, "bond_A": 1.96, "bader_charge_e": 2.5}, "Ca": {"coordination": 4.8, "bond_A": 2.243, "bader_charge_e": 1.4}, "Ti": {"coordination": 4.4, "bond_A": 1.981, "bader_charge_e": 2.04}, "N": {"coordination": 4.1, "bond_A": 1.983, "bader_charge_e": -2.24}}}, "gap_eV": {"r²SCAN+rVV10": 0.75, "HSE06": 1.57}}}}, "lowest_free_path_found": {"search": "PET-MAD relaxed 10 paths, towards 1 reversed state. The one that was kept, by its r²SCAN+rVV10 top, began as the route by the layered hexagonal structure, taken by single columns. It has 19 high summits in PET-MAD, of which r²SCAN+rVV10 refined 1.", "barrier_meV_per_formula_unit": {"r²SCAN+rVV10": 61.0, "r²SCAN": 59.9, "PBEsol": 56.1, "LDA": 57.6, "HSE06": 59.2}, "r²SCAN+rVV10": {"barrier_eV_per_cell": 2.93, "barrier_over_the_lowest_uniform_one": 0.36, "columns_at_the_top": {"under a fifth of the way": 7, "on their way": 3, "over four fifths of the way": 14}}, "top": {"r²SCAN+rVV10": {"a_A": 3.269, "c_A": 5.072, "c_over_a": 1.552, "mean_u": 0.5366, "least_and_most_buckling_of_a_column_A": [-0.69, 0.68], "volume_per_cation_site_A3": 23.46, "by_element": {"Al": {"coordination": 3.9, "bond_A": 1.904, "bader_charge_e": 2.49}, "Ca": {"coordination": 4.0, "bond_A": 2.279, "bader_charge_e": 1.44}, "Ti": {"coordination": 3.8, "bond_A": 1.92, "bader_charge_e": 2.02}, "N": {"coordination": 3.5, "bond_A": 1.918, "bader_charge_e": -2.23}}}, "gap_eV": {"r²SCAN+rVV10": 1.39, "HSE06": 2.26}}}, "changes": {"from": "AlN, stress-free", "the barrier to uniform reversal by the layered hexagonal structure, in meV per formula unit": {"r²SCAN+rVV10": -56.3, "r²SCAN": -53.4, "PBEsol": -64.6, "LDA": -73.5, "HSE06": -49.0, "methods_agree_on_the_sign": "yes"}, "the barrier on the lowest free path found, in meV per formula unit": {"r²SCAN+rVV10": -34.0, "r²SCAN": -31.5, "PBEsol": -36.4, "LDA": -38.4, "HSE06": -32.8, "methods_agree_on_the_sign": "yes"}, "the polarisation that reverses by the layered hexagonal structure, in μC/cm²": {"r²SCAN+rVV10": -16.1, "r²SCAN": -15.8, "PBEsol": -16.1, "LDA": -17.0, "methods_agree_on_the_sign": "yes"}}, "r²SCAN+rVV10_structure_at_the_top_by_the_layered_hexagonal_structure": {"cell_A": [[10.269, 0.0, 0.0], [0.0, 11.857, 0.0], [0.0, 0.0, 8.685]], "fractional_positions": {"Al": "0.0006 0.0103 0.9770; 0.1623 0.2507 0.9780; 0.9997 0.1630 0.2296; 0.9950 0.0035 0.4738; 0.1615 0.2511 0.4738; 0.9980 0.1696 0.7209; 0.1562 0.4168 0.7198; 0.9872 0.6678 0.2346; 0.1616 0.9215 0.2240; 0.9920 0.4993 0.4817; 0.9867 0.6654 0.7147; 0.1560 0.9100 0.7280; 0.3292 0.1667 0.2298; 0.5035 0.4152 0.2328; 0.5004 0.2516 0.4783; 0.3316 0.5045 0.9668; 0.5088 0.7357 0.9722; 0.5104 0.9130 0.2229; 0.5210 0.7470 0.4827; 0.5154 0.9029 0.7333; 0.8386 0.2492 0.9704; 0.6685 0.1702 0.2401; 0.6729 0.9975 0.4735; 0.8352 0.2472 0.4805; 0.6703 0.1675 0.7140; 0.8369 0.4113 0.7239; 0.6679 0.4922 0.9709; 0.8353 0.9270 0.2256; 0.6737 0.4977 0.4844; 0.8283 0.7572 0.4789; 0.6829 0.6618 0.7305; 0.8386 0.9255 0.7240", "Ca": "0.1670 0.4163 0.2236; 0.3383 0.9926 0.9718; 0.3434 0.9930 0.4763; 0.3249 0.1547 0.7215; 0.5042 0.4201 0.7245; 0.3331 0.6946 0.7239; 0.6653 0.0133 0.9755; 0.8298 0.7610 0.9724", "Ti": "0.9986 0.4987 0.9664; 0.1585 0.7492 0.9831; 0.1513 0.7522 0.4704; 0.5012 0.2575 0.9795; 0.3412 0.6662 0.2272; 0.3270 0.5023 0.4899; 0.8307 0.4110 0.2263; 0.6711 0.6604 0.2253", "N": "0.9993 0.0035 0.2219; 0.1591 0.2325 0.2167; 0.9962 0.1672 0.4680; 0.1559 0.4225 0.4798; 0.0089 0.0073 0.7107; 0.1435 0.2616 0.7150; 0.0002 0.1708 0.9653; 0.1654 0.4212 0.9568; 0.9751 0.5108 0.2116; 0.1556 0.7439 0.2218; 0.9880 0.6606 0.4641; 0.1401 0.9052 0.4554; 0.9924 0.5017 0.7175; 0.1301 0.7558 0.7127; 0.0102 0.6553 0.9664; 0.1405 0.9054 0.9787; 0.3320 0.9932 0.2221; 0.5062 0.2529 0.2260; 0.3311 0.1906 0.4523; 0.5035 0.4225 0.4587; 0.3340 0.9405 0.7210; 0.5143 0.2391 0.7169; 0.3322 0.1888 0.9855; 0.4966 0.4241 0.9854; 0.3545 0.5112 0.2227; 0.5090 0.7396 0.2245; 0.3330 0.6735 0.4597; 0.5315 0.8983 0.4515; 0.3111 0.5029 0.7114; 0.5369 0.7470 0.7131; 0.3330 0.6682 0.9840; 0.5151 0.8857 0.9835; 0.6732 0.0084 0.2361; 0.8378 0.2472 0.2190; 0.6709 0.1722 0.4670; 0.8356 0.4122 0.4666; 0.6687 0.0030 0.7001; 0.8348 0.2502 0.7155; 0.6709 0.1979 0.9694; 0.8337 0.4124 0.9675; 0.6694 0.4903 0.2205; 0.8313 0.7574 0.2318; 0.6747 0.6564 0.4589; 0.8388 0.9197 0.4723; 0.6952 0.5061 0.7163; 0.8332 0.7519 0.7003; 0.6562 0.6458 0.9776; 0.8515 0.9375 0.9581"}}, "run_times": ["one route's r²SCAN+rVV10 relaxations and elastic bands in our DFT code, with starts and steps from PET-MAD (96 atoms): 569 s on 8 vCPUs (AMD EPYC).", "a search for paths with PET-MAD, and its r²SCAN+rVV10 saddles in our DFT code, 2 runs (96 atoms): 2,267 to 5,782 s each on 16 vCPUs (AMD EPYC).", "r²SCAN+rVV10 single points in our DFT code, with a search for lower electronic states and Bader charges (96 atoms): 403 s on 16 vCPUs (AMD EPYC).", "the phases, bands and saddle relaxed again in r²SCAN, in our DFT code, with steps from PET-MAD (96 atoms): 341 s on 8 vCPUs (AMD EPYC).", "r²SCAN single points in our DFT code, with a search for lower electronic states (96 atoms): 576 s on 16 vCPUs (Intel Xeon).", "the phases, bands and saddle relaxed again in PBEsol, in our DFT code, with steps from PET-MAD (96 atoms): 577 s on 8 vCPUs (Intel Xeon).", "PBEsol single points in our DFT code, with a search for lower electronic states (96 atoms): 1,721 s on 16 vCPUs (Intel Xeon).", "the phases, bands and saddle relaxed again in LDA, in our DFT code, with steps from PET-MAD (96 atoms): 367 s on 8 vCPUs (AMD EPYC).", "LDA single points in our DFT code, with a search for lower electronic states (96 atoms): 250 s on 16 vCPUs (Intel Xeon).", "HSE06 single points in our DFT code, with a search for lower electronic states (96 atoms): 2,225 s on 16 vCPUs (AMD EPYC).", "r²SCAN+rVV10 single points in our DFT code, with a search for lower electronic states and Berry phases (96 atoms): 266 s on 16 vCPUs (AMD EPYC).", "r²SCAN single points in our DFT code, with a search for lower electronic states and Berry phases (96 atoms): 528 s on 16 vCPUs (Intel Xeon).", "PBEsol single points in our DFT code, with a search for lower electronic states and Berry phases (96 atoms): 49 s on 16 vCPUs (AMD EPYC).", "LDA single points in our DFT code, with a search for lower electronic states and Berry phases (96 atoms): 112 s on 16 vCPUs (Intel Xeon)."]}